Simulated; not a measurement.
{"formula": "LiMnAs", "space_group": "P4/nmm", "property": "altermagnetism and spin splitting", "method": {"name": "r²SCAN", "program": "dft", "known_error": "Its classing of a given order agreed with a second analysis for all 137 antiferromagnets in our tests, so it is as sure as the calculated order and structure."}, "notes": ["In the calculated order, spins are opposed in all of the Mn–Mn pairs at 2.98 Å and in none at 4.22 Å. The real crystal's pattern can be another.", "The remaining notes are on the crystal's structure and ground state.", "r²SCAN can choose the wrong magnetic order, or give one to a crystal that really has none."], "caution": "The crystal's structure or ground state is in some doubt; see the notes after the results.", "structure": {"origin_choice": 2, "cell": {"a": 4.218, "c": 6.122}, "sites": [["Li", "2a", 0.75, 0.25, 0], ["Mn", "2b", 0.75, 0.25, 0.5], ["As", "2c", 0.25, 0.25, 0.2617]], "relaxed_in": "r²SCAN", "starting_structure": "a measured one from the Crystallography Open Database"}, "values": {"is_altermagnet": false, "largest_spin_moment_within_a_sphere_μB": 4.03}, "measured": ["Measured: ordered moment 3.72 μB (for Mn, at 1.6 K, by neutron diffraction, on a powder).", "Measured: ordered moment 3.72 μB (tetragonal, antiferromagnetic, for Mn, 1.6 K, neutron powder diffraction)."], "ground_state": {"method": "r²SCAN", "program": "dft", "energy_above_hull_meV_per_atom": 0, "magnetic_order": "antiferromagnetic"}, "notes_on_the_results": {"notes": ["It isn't an altermagnet, since a translation takes one spin's atoms to the other's, which makes the two spins' bands the same at every k-point. None of the orders that were searched is one.", "The remaining notes are on the crystal's structure and ground state.", "Without a U, the gap in r²SCAN of a compound with moments on an open d shell can be several times too narrow."]}}